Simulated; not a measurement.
{"formula": "C11H13ClN2O5S", "space_group": "P-1", "property": "spin–orbit splittings at the band edges", "method": {"name": "r²SCAN with spin–orbit coupling", "program": "dft", "known_error": "In our tests on 11 semiconductors with no atom heavier than tellurium, r²SCAN's split-off energies were typically 5% under the measured ones (in Carrier and Wei, arXiv:cond-mat/0403409), while its gaps are usually too narrow, and its spin splittings have had only one test against measurement (Sakano et al., arXiv:1205.3005)."}, "notes": ["The bands, and so the gap, were made self-consistent with spin–orbit coupling, with no atom moved.", "The crystal has an inversion, which with time reversal keeps every level twofold, so no band's spins are split.", "Coordinates of k are in the reciprocal axes of the conventional cell.", "The remaining notes are on the crystal's structure and ground state.", "In a crystal of molecules, the gap in r²SCAN+rVV10 was typically 35 to 45% narrower than by G₀W₀ in our tests."], "values": {"r²SCAN_gap_without_the_coupling_eV": 2.19, "r²SCAN_gap_with_the_coupling_eV": 2.19, "valence_top_at": "zone-boundary point k = (0.5, 0, −0.5)", "conduction_bottom_at": "zone-boundary point k = (0.5, 0, −0.5)", "valence_spin_splitting_meV": 0, "valence_spin_splitting_coefficient_α_eV_Å": 0, "conduction_spin_splitting_meV": 0, "conduction_spin_splitting_coefficient_α_eV_Å": 0}, "structure": {"cell": {"a": 7.433, "b": 9.522, "c": 10.317, "alpha": 103.36, "beta": 106.37, "gamma": 105.25}, "sites": [["C", "2i", 0.0502, 0.2839, 0.4658], ["C", "2i", 0.1024, 0.677, 0.3104], ["C", "2i", 0.1695, 0.3928, 0.6176], ["C", "2i", 0.2157, 0.6085, 0.2296], ["C", "2i", 0.2362, 0.7892, 0.4592], ["C", "2i", 0.2744, 0.1067, 0.1365], ["C", "2i", 0.3299, 0.8172, 0.8549], ["C", "2i", 0.35, 0.2102, 0.0733], ["C", "2i", 0.4007, 0.0421, 0.207], ["C", "2i", 0.4029, 0.9201, 0.7893], ["C", "2i", 0.4549, 0.75, 0.9238], ["H", "2i", 0.0114, 0.6524, 0.6002], ["H", "2i", 0.0286, 0.7387, 0.2478], ["H", "2i", 0.1121, 0.5265, 0.1255], ["H", "2i", 0.1471, 0.236, 0.4225], ["H", "2i", 0.122, 0.0792, 0.1328], ["H", "2i", 0.1777, 0.7891, 0.8525], ["H", "2i", 0.2501, 0.3371, 0.6827], ["H", "2i", 0.2769, 0.494, 0.6151], ["H", "2i", 0.3321, 0.6965, 0.2185], ["H", "2i", 0.3191, 0.7301, 0.519], ["H", "2i", 0.343, 0.8878, 0.4522], ["H", "2i", 0.3468, 0.9624, 0.2587], ["H", "2i", 0.4018, 0.6663, 0.9722], ["O", "2i", 0.0452, 0.244, 0.9985], ["O", "2i", 0.0442, 0.4469, 0.6819], ["O", "2i", 0.0973, 0.0154, 0.748], ["O", "2i", 0.2897, 0.3813, 0.9557], ["O", "2i", 0.3589, 0.1099, 0.6495], ["N", "2i", 0.1107, 0.8437, 0.5317], ["N", "2i", 0.2191, 0.2834, 1.0039], ["S", "2i", 0.2372, 0.9884, 0.682], ["Cl", "2i", 0.3401, 0.5015, 0.3223]], "relaxed_in": "r²SCAN+rVV10", "starting_structure": "a measured one from the Crystallography Open Database"}, "ground_state": {"method": "r²SCAN+rVV10", "program": "dft", "energy_above_hull_meV_per_atom": 374, "magnetic_order": "none"}, "notes_on_the_results": {"notes": ["Without the coupling, neither edge is a threefold level that lies clear of the other bands, so no split-off energy is given."]}, "run_times": {"this_property": ["r²SCAN single point, 2 runs (66 atoms): 14 s (18 k-points) and 18 s (72 k-points) on 16 vCPUs (Intel Xeon).", "r²SCAN single point with band energies, 2 runs (66 atoms, 18 k-points): 22 s (bands at 84 k-points) and 30 s (bands at 24 k-points) on 16 vCPUs.", "r²SCAN+SOC single point with band energies (66 atoms, 18 k-points, with a search for the band edges over many further k-points): 58 s on 16 vCPUs (Intel Xeon).", "Together these used 38 vCPU-minutes."]}}